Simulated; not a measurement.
{"formula": "Y3CrPd12", "space_group": "P4/mmm", "property": "relaxed structure and formation energy", "method": {"name": "r²SCAN", "program": "dft", "known_error": "On magnetic metals in our tests, it missed measured formation enthalpies by 0.08 eV per atom and volumes by 2% on average. Its competing phases and elements may have used any of our builds. Put on one zero, their energies agreed within 0.13 meV per atom in nine of ten, but about one magnetic run in fifty ended in another state."}, "notes": ["A learned potential took the relaxation's first steps, and DFT finished it. No distortion of lower symmetry was looked for, except any that an order of spins or orbitals brings, so the crystal may be unstable against one.", "The hull is built from a list of measured and predicted phases of these elements, in the same method. Most of those were relaxed by a learned potential and then loosely by DFT, which in a few left the potential's cell as it was.", "In our tests the cohesive energies of 22 transition metals missed by 0.4 eV per atom on average, and a compound carries its elements' errors in proportion.", "The states at the Fermi level are averaged over about 0.1 eV.", "A label such as Y1 counts that element's sites, in the structure's order.", "Our list of phases has no other structure of this formula, so none was compared.", "r²SCAN puts the magnetic metals Cr, Fe and Co too low in energy beside many of their compounds, so one that has been made can seem unstable, most of all where that element is among its competing phases. In our tests, the formation energies of CoSb, Co₂P, Zr₂Co, HfCo₂, FeGe, FeSi and Cr₃Si lay about 0.1 to 0.2 eV per atom above measured ones, but those of Pt's alloys with Cr or Fe (CrPt₃, FePt, FePt₃ and Fe₃Pt) lay about as far below.", "r²SCAN can give a metal moments that are too large, or that the real one lacks, and can choose the wrong order."], "values": {"formation_energy_eV_per_atom": -0.685, "energy_above_hull_meV_per_atom": 17, "cohesive_energy_eV_per_atom": 4.75, "band_gap_eV": 0.0, "states_at_fermi_level_per_eV_per_atom": 0.58, "unenhanced_sommerfeld_coefficient_mJ_per_K2_per_mol_of_atoms": 1.37, "density_g_per_cm3": 9.98, "volume_Å3_per_atom": 16.59, "magnetic_order": "antiferromagnetic", "kind_of_order_is_decided_in_this_method": true, "net_moment_μB_per_formula_unit": 0.0, "dimensions_of_bonding": 3, "is_polar": false, "nearest_neighbours_Å": {"Cr–Pd": 2.75, "Pd–Pd": 2.75, "Y–Pd": 2.87}, "neighbours": {"Y1 and Y2": "12 Pd at 2.87 to 2.91 Å [cuboctahedron]", "Cr": "12 Pd (8 at 2.75 and 4 at 2.87 Å) [cuboctahedron]", "Pd1, Pd3 and Pd4": "4 Y at 2.87 to 2.90 Å and 8 Pd at 2.87 to 2.90 Å [cuboctahedron]", "Pd2": "8 Pd at 2.75 Å and 4 Cr at 2.87 Å [cuboctahedron]", "Pd5": "2 Cr at 2.75 Å, 8 Pd (2 at 2.75, 4 at 2.87 and 2 at 2.90 Å) and 2 Y at 2.91 Å [cuboctahedron]"}, "shortest_distances_of_other_pairs_Å": {"Y–Cr": 3.93}, "lowest_mixture_of_other_formulas": [{"formula": "YPd3", "space_group": "Pm-3m", "share_of_atoms": 0.75, "formation_energy_eV_per_atom": -0.883, "structure_is_from": "the Materials Project"}, {"formula": "CrPd3", "space_group": "Pm-3m", "share_of_atoms": 0.25, "formation_energy_eV_per_atom": -0.161, "structure_is_from": "the Materials Project"}], "energy_above_that_mixture_meV_per_atom": 17}, "structure": {"cell": {"a": 4.059, "c": 16.114}, "sites": [["Y", "1a", 0, 0, 0], ["Y", "2g", 0, 0, 0.2559], ["Cr", "1b", 0, 0, 0.5], ["Pd", "1c", 0.5, 0.5, 0], ["Pd", "1d", 0.5, 0.5, 0.5], ["Pd", "2h", 0.5, 0.5, 0.2568], ["Pd", "4i", 0, 0.5, 0.1282], ["Pd", "4i", 0, 0.5, 0.385]], "relaxed_in": "r²SCAN", "before_relaxation": {"source": "a calculated one from the Alexandria database", "space_group": "P4/mmm", "cell": {"a": 4.089, "c": 16.237}, "sites": [["Y", "1a", 0, 0, 0], ["Y", "2g", 0, 0, 0.2569], ["Cr", "1b", 0, 0, 0.5], ["Pd", "1c", 0.5, 0.5, 0], ["Pd", "1d", 0.5, 0.5, 0.5], ["Pd", "2h", 0.5, 0.5, 0.2578], ["Pd", "4i", 0, 0.5, 0.1288], ["Pd", "4i", 0, 0.5, 0.3869]]}}, "notes_on_the_results": {"notes": ["The formation energy is relative to hcp Y (ferromagnetic in r²SCAN, unlike the real metal; the moments lower that metal by about 40 meV per Y atom), antiferromagnetic bcc Cr and fcc Pd (ferromagnetic in r²SCAN, unlike the real metal; the moments lower that metal by about 10 meV per Pd atom)."]}, "run_times": {"relaxation_and_ground_state": ["The learned potential PET-OMat, first guess at the structure, which DFT may not use (16 atoms): 7 s on 4 vCPUs (Intel Xeon).", "r²SCAN single point, 2 runs (16 atoms, spin-polarised): 18 s (144 k-points, light settings) and 31 s (32 k-points) on 4 vCPUs.", "r²SCAN single point, 7 runs (spin-polarised): from 17 s to 79 s (both of those: 32 atoms, 72 k-points, light settings) on 16 vCPUs, summing to 4.4 min.", "r²SCAN relaxation, 2 runs (spin-polarised): 31 s (32 atoms, 100 k-points, 4 steps) and 35 s (16 atoms, 243 k-points, 5 steps) on 16 vCPUs.", "r²SCAN single point with band energies (32 atoms, 324 k-points, bands at 62 k-points, spin-polarised): 2.1 min on 16 vCPUs (Intel Xeon).", "Together these used 2.1 vCPU-hours."]}}